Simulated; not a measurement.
{"formula": "KFe3(HAsO4)2(AsO4)2", "space_group": "C2/c", "property": "orbital make-up of the electronic states", "method": {"name": "r²SCAN+U (U = 2.5 eV on Fe), with Löwdin's projections of the states", "program": "our DFT code", "known_error": "In our tests on eleven compounds of Cr to Ni, VASP's U, which acts on other orbitals than our DFT code's, gave the d states 1 to 9 points more of the valence edge, in one made the lowest empty state another band's, and moved the d states' centre up by up to 0.4 eV and the anion's p down by up to 0.6 in the five where those were compared, while another choice of orbitals often changes a share by 10 to 60% of itself."}, "notes": ["Our DFT code projects the states on free atoms' orbitals, made orthogonal by Löwdin's method, and our own script averages over energy, so counts and shares are approximate.", "A shell's centre is the mean energy of the middle 80% of its filled states, over all its element's atoms, and its marks are the means around their 10% and 90% points. Its count includes its share of the bonds, so a formally empty shell has one too.", "What a shell has below the lowest energy that is counted, as in the 2s bands of N, O and F, is left out, so its count can be short.", "Energies are from the valence-band top, and states are counted down to −12 eV, or −17 for K 3p and As 4s. A shell may have gaps between its marks, so its centre is a mean and needn't be a level. Weight in a distant band can pull a mark far out, and the centre too.", "The U lowers the filled states of the shell that it acts on and raises the empty ones, so these figures depend on its size.", "The shares of the highest filled and the lowest empty state are means over any states that are degenerate with them. Those within 0.3 eV can differ, since a flatter band nearby can outweigh that state.", "The rest of the states lies in shells that aren't named, such as most elements' outer s, or in no orbital, as between the atoms. Most metals' empty p shells aren't projected on, so their neighbours' counts and shares take in part of that weight.", "The remaining notes are on the crystal's structure and ground state.", "A non-collinear magnetic order, of which none was calculated, may be lower.", "In our tests on oxides, the gap in r²SCAN with a U missed measured ones by 0.5 eV on average, and was about as often too wide as too narrow.", "r²SCAN+U can choose the wrong magnetic order, or give one to a crystal that really has none."], "structure": {"cell": {"a": 19.081, "b": 6.603, "c": 11.002, "beta": 100.27}, "sites": [["K", "4e", 0, 0.1602, 0.25], ["Fe", "4c", 0.25, 0.25, 0], ["Fe", "8f", 0.1495, 0.4789, 0.2258], ["H", "8f", 0.0379, 0.2505, 0.6002], ["As", "8f", 0.0783, 0.3397, 0.9487], ["As", "8f", 0.1977, 0.0202, 0.7295], ["O", "8f", 0.0072, 0.1764, 0.9084], ["O", "8f", 0.071, 0.4559, 0.0817], ["O", "8f", 0.0808, 0.4902, 0.337], ["O", "8f", 0.1464, 0.1777, 0.2466], ["O", "8f", 0.1468, 0.2228, 0.6882], ["O", "8f", 0.1486, 0.1846, 0.9655], ["O", "8f", 0.2377, 0.441, 0.14], ["O", "8f", 0.24, 0.476, 0.8642]], "relaxed_in": "r²SCAN+U (U = 2.5 eV on Fe)", "starting_structure": "a measured one from the Crystallography Open Database"}, "values": {"filled_shells": {"K 3p": {"electrons_per_atom": 6.0, "centre_eV": -10.67, "lower_mark_eV": -10.7, "upper_mark_eV": -10.6}, "Fe 3d": {"electrons_per_atom": 5.6, "centre_eV": -5.51, "lower_mark_eV": -7.0, "upper_mark_eV": -1.6}, "H 1s": {"electrons_per_atom": 0.3, "centre_eV": -6.84, "lower_mark_eV": -9.2, "upper_mark_eV": -3.9}, "As 4s": {"electrons_per_atom": 0.5, "centre_eV": -8.69, "lower_mark_eV": -9.2, "upper_mark_eV": -6.2}, "As 4p": {"electrons_per_atom": 1.2, "centre_eV": -4.72, "lower_mark_eV": -6.7, "upper_mark_eV": -2.4}, "O 2p": {"electrons_per_atom": 5.0, "centre_eV": -2.53, "lower_mark_eV": -6.4, "upper_mark_eV": -0.6}}, "shares_within_0.3_eV_of_the_valence_band_top_percent": {"O 2p": 84, "Fe 3d": 13, "As 4p": 1, "the rest": 3}, "shares_within_0.3_eV_of_the_conduction_band_bottom_percent": {"Fe 3d": 90, "O 2p": 7, "As 4s": 1, "As 4p": 1, "the rest": 1}, "shares_of_the_highest_filled_state_percent": {"O 2p": 83, "Fe 3d": 14, "the rest": 2}, "shares_of_the_lowest_empty_state_percent": {"Fe 3d": 91, "O 2p": 5, "As 4s": 2, "As 4p": 1, "the rest": 1}}, "ground_state": {"method": "r²SCAN+U", "program": "our DFT code", "energy_above_hull_meV_per_atom": 0, "magnetic_order": "antiferromagnetic"}, "notes_on_the_results": {"notes": ["The highest energy at which K 3p holds most of the states is −10.61 eV, and the next band begins 1.20 eV above that."]}, "run_times": {"this_property": ["Our DFT code, r²SCAN+U single point with density of states (104 atoms, 3×3×3 k-mesh, 180-point k-mesh for the density of states, spin-polarised): 28 min on 32 vCPUs (AMD EPYC)."]}}